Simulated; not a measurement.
{"material": "Zr3Au2Al", "space_group": "Fd-3m (227)", "method": "Plane-wave PAW DFT in our DFT code, on a perfect, fully ordered crystal, which may really be disordered, or stable only at another pressure or temperature. The main method, r²SCAN, relaxed it at 0 K within its space group, and searched its primitive cell for a lower electronic or magnetic state. Its Fermi surface is in r²SCAN, PBEsol, LAK (the meta-GGA of Lebeda, Aschebrock and Kümmel), HSE06 and r²SCAN with spin–orbit coupling, all from that structure and any moments, with no further search. Spin–orbit coupling is left out unless it's named. The interpolated bands were cut into sheets at a row of energies, for a thermal mean at 295 K, and Chambers's formula was summed over the electrons' semiclassical orbits on them, without magnetic breakdown. Except in any section on phonons, the scattering isn't calculated. Every state is assumed to have either the same mean free path λ or the same relaxation time, whose size then cancels from the weak-field Hall coefficient. In r²SCAN, PBEsol, LAK, HSE06 and r²SCAN with spin–orbit coupling the sheets are the program's coarser ones, since the run with the usual ones failed. The Hall tensors for assumed scattering in r²SCAN, PBEsol, LAK, HSE06 and r²SCAN with spin–orbit coupling, at 295 K, and any bands' parts of them, come instead from further runs, in which our own code summed the weak-field limit of Chambers's formula over the sheets' triangles, with no orbits. Those sheets were cut at the usual accuracy.", "definitions": "The Hall tensor R is that of E = (R B) × J, and is negative for electrons. Its mean is a third of its trace. The Hall density is 1/|eR|, from that mean, and counts the carriers only for a single round pocket. ρλ is the resistivity times an equal path, and its mean is that of the mean conductivity. The Hall mobility is the size of the mean R over the mean resistivity, so in an anisotropic metal it mixes directions. It's left out where the anisotropy is extreme, or puts it above the mobility for every choice of axes. The ballistic conductance is per area of the named plane. x lies along a, y in the plane of a and b, and z at right angles to both.", "tests": "Our tests, as shares of a Hall tensor's largest component (or of 0.5e-10 m³/C, if that is more), for assumed scattering: in the main method, finer meshes and sheets moved about 4,000 metals' tensors at 0 K by a median 0.3%, about one in 100 by over 10%, and the worst by 56%. Our own sum over the triangles stands in for the orbits where the usual sheets failed, where ρλ differs over tenfold between directions, or where the tensors at 0 and 295 K lie very far apart. In PBEsol, VASP with BoltzTraP2 repeated 131 cells of up to 8 atoms within a median 2.5% for equal paths and 5% for equal times, though a tenth were over about 20% off, and the worst 73%. The finer settings moved the mean transverse magnetoresistance at 100 T nm by a median 0.3% of itself and up to 20%, where it's over 0.001%. HSE06's k-mesh is twice as coarse as the others', and neither it nor the phonons' meshes were tested.", "lab_check": "Our Hall coefficients missed their lab check, which was fixed beforehand for equal paths. In 15 nonmagnetic compounds at room temperature, two of them silicides and none an aluminide, the main method's differed from the measured ones by a median 59%, with one sign wrong, and 5 of 14 elements' signs were wrong too. For equal times the compounds' differed by 57%, with no sign wrong. With the phonons' own scattering they differed by 39%, with no sign wrong, in the 14 that gave a value. Most of the measurements are of films or were read off figures, and three doubtful ones were left out. Other studies of three of our worst misses, which we looked for only afterwards, differ from those used by up to tenfold and lie nearer to ours, so these figures may overstate our errors up to twofold.", "doubts": ["Some of these results are doubtful; see the notes after them."], "with_the_phonons'_scattering": "Its phonons weren't calculated, so its stability is unchecked too.", "Hall_coefficient_at_295_K_for_assumed_scattering_1e-10_m3_C": {"r²SCAN": {"equal_mean_free_paths": 5.97, "equal_relaxation_times": 14.6}, "PBEsol": {"equal_mean_free_paths": 5.7, "equal_relaxation_times": 13.0}, "LAK": {"equal_mean_free_paths": 7.62, "equal_relaxation_times": 16.7}, "HSE06": {"equal_mean_free_paths": 9.7, "equal_relaxation_times": 18.1}, "r²SCAN with spin–orbit coupling": {"equal_mean_free_paths": 6.44, "equal_relaxation_times": 16.7}}, "its_mean_for_equal_paths": {"sign": "All 5 methods with a value have it positive, though they share that assumption.", "range_across_methods_1e-10_m3_C": 4.0, "as_percent_of_their_mean_size": 56.0}, "from_that_mean": {"r²SCAN": {"sign": "as of holes", "Hall_density_1e22_per_cm3": 1.04, "Hall_density_per_atom": 0.206, "Hall_mobility_for_each_nm_of_path_cm2_V_s": 1.99}, "PBEsol": {"sign": "as of holes", "Hall_density_1e22_per_cm3": 1.1, "Hall_density_per_atom": 0.216, "Hall_mobility_for_each_nm_of_path_cm2_V_s": 1.97}, "LAK": {"sign": "as of holes", "Hall_density_1e22_per_cm3": 0.819, "Hall_density_per_atom": 0.161, "Hall_mobility_for_each_nm_of_path_cm2_V_s": 2.52}, "HSE06": {"sign": "as of holes", "Hall_density_1e22_per_cm3": 0.643, "Hall_density_per_atom": 0.127, "Hall_mobility_for_each_nm_of_path_cm2_V_s": 2.98}, "r²SCAN with spin–orbit coupling": {"sign": "as of holes", "Hall_density_1e22_per_cm3": 0.969, "Hall_density_per_atom": 0.191, "Hall_mobility_for_each_nm_of_path_cm2_V_s": 1.92}}, "by_band_in_r²SCAN_for_equal_paths": {"about": "The bands near the Fermi level, upwards in energy, but for those with next to no part. Two that a screw axis sticks together on a face of the zone count as one.", "bands": [{"percent_of_the_conductivity": 0.0, "part_of_the_mean_Hall_coefficient_1e-10_m3_C": 0.005}, {"percent_of_the_conductivity": 0.1, "part_of_the_mean_Hall_coefficient_1e-10_m3_C": 0.09}, {"percent_of_the_conductivity": 3.1, "part_of_the_mean_Hall_coefficient_1e-10_m3_C": 2.32}, {"percent_of_the_conductivity": 46.8, "part_of_the_mean_Hall_coefficient_1e-10_m3_C": 13.0}, {"percent_of_the_conductivity": 49.0, "part_of_the_mean_Hall_coefficient_1e-10_m3_C": -8.67}, {"percent_of_the_conductivity": 0.9, "part_of_the_mean_Hall_coefficient_1e-10_m3_C": -0.747}, {"percent_of_the_conductivity": 0.0, "part_of_the_mean_Hall_coefficient_1e-10_m3_C": -0.011}]}, "magnetoresistance": {"about": "The rise of the resistivity in a field, in % and to no finer than 0.001, for equal paths. It depends only on the field times the path. A mean is over fields and currents along x, y and z. These values have no lab check.", "transverse_mean": {"r²SCAN": {"100 T nm": 7.2, "1000 T nm": 120.0}, "PBEsol": {"100 T nm": 7.3, "1000 T nm": 130.0}, "LAK": {"100 T nm": 6.9, "1000 T nm": 120.0}, "HSE06": {"100 T nm": 6.8, "1000 T nm": 130.0}, "r²SCAN with spin–orbit coupling": {"100 T nm": 5.9, "1000 T nm": 110.0}}, "longitudinal_mean": {"r²SCAN": {"100 T nm": 4.4, "1000 T nm": 53.0}, "PBEsol": {"100 T nm": 4.6, "1000 T nm": 57.0}, "LAK": {"100 T nm": 4.2, "1000 T nm": 49.0}, "HSE06": {"100 T nm": 4.4, "1000 T nm": 51.0}, "r²SCAN with spin–orbit coupling": {"100 T nm": 3.7, "1000 T nm": 49.0}}}, "Fermi_surface": {"r²SCAN": {"rho_lambda_1e-16_ohm_m2": 30.0, "mean_speed_1e5_m_s": 2.11, "ballistic_conductance_1e15_S_m2": {"(001)": 0.252, "(110)": 0.247, "(111)": 0.249}}, "PBEsol": {"rho_lambda_1e-16_ohm_m2": 29.0, "mean_speed_1e5_m_s": 1.95, "ballistic_conductance_1e15_S_m2": {"(001)": 0.26, "(110)": 0.255, "(111)": 0.259}}, "LAK": {"rho_lambda_1e-16_ohm_m2": 30.2, "mean_speed_1e5_m_s": 2.1, "ballistic_conductance_1e15_S_m2": {"(001)": 0.249, "(110)": 0.246, "(111)": 0.247}}, "HSE06": {"rho_lambda_1e-16_ohm_m2": 32.6, "mean_speed_1e5_m_s": 2.47, "ballistic_conductance_1e15_S_m2": {"(001)": 0.232, "(110)": 0.228, "(111)": 0.228}}, "r²SCAN with spin–orbit coupling": {"rho_lambda_1e-16_ohm_m2": 33.6, "mean_speed_1e5_m_s": 1.82, "ballistic_conductance_1e15_S_m2": {"(001)": 0.225, "(110)": 0.22, "(111)": 0.223}}}, "at_0_K": {"Hall_coefficient_1e-10_m3_C": {"r²SCAN": {"equal_mean_free_paths": -5.54, "equal_relaxation_times": 10.9}}, "largest_change_of_a_component_with_finer_meshes_and_sheets_in_r²SCAN": {"equal_mean_free_paths": {"1e-10_m3_C": 0.019, "percent_of_the_largest_component": 0.4}, "equal_relaxation_times": {"1e-10_m3_C": 0.041, "percent_of_the_largest_component": 0.4}}}, "copper_calculated_likewise": {"Hall_coefficient_at_295_K_1e-10_m3_C": {"with_the_phonons'_scattering": {"r²SCAN": -0.399, "PBEsol": -0.389, "RPBE": -0.477}, "equal_mean_free_paths": {"r²SCAN": -0.357, "PBEsol": -0.358, "LAK": -0.35, "HSE06": -0.375}, "equal_relaxation_times": {"r²SCAN": -0.452, "PBEsol": -0.453, "LAK": -0.444, "HSE06": -0.472}}, "transverse_magnetoresistance_at_100_T_nm_percent": {"r²SCAN": 0.027, "PBEsol": 0.027, "LAK": 0.027, "HSE06": 0.028}}, "structure_in_r²SCAN": {"conventional_cell": {"lengths_A": [12.3632, 12.3632, 12.3632], "angles_deg": [90.0, 90.0, 90.0]}, "primitive_vectors_A": [[0.0, 6.1816, 6.1816], [6.1816, 0.0, 6.1816], [6.1816, 6.1816, 0.0]], "fractional_sites": [["Zr", 0.4478, 0.0522, 0.0522], ["Zr", 0.0522, 0.4478, 0.4478], ["Zr", 0.0522, 0.4478, 0.0522], ["Zr", 0.4478, 0.0522, 0.4478], ["Zr", 0.0522, 0.0522, 0.4478], ["Zr", 0.4478, 0.4478, 0.0522], ["Zr", 0.8022, 0.1978, 0.8022], ["Zr", 0.1978, 0.8022, 0.1978], ["Zr", 0.1978, 0.8022, 0.8022], ["Zr", 0.8022, 0.1978, 0.1978], ["Zr", 0.1978, 0.1978, 0.8022], ["Zr", 0.8022, 0.8022, 0.1978], ["Au", 0.8377, 0.8377, 0.8377], ["Au", 0.8377, 0.8377, 0.487], ["Au", 0.8377, 0.487, 0.8377], ["Au", 0.487, 0.8377, 0.8377], ["Au", 0.4123, 0.4123, 0.763], ["Au", 0.4123, 0.4123, 0.4123], ["Au", 0.4123, 0.763, 0.4123], ["Au", 0.763, 0.4123, 0.4123], ["Al", 0.625, 0.625, 0.625], ["Al", 0.625, 0.625, 0.125], ["Al", 0.625, 0.125, 0.625], ["Al", 0.125, 0.625, 0.625]]}, "notes_on_the_results": {"doubts": ["In HSE06 the program warned of a possible lower state, with a gap or unpaired spins, though true metals can get that warning too. None was searched for.", "In r²SCAN its bands' parts of the mean Hall coefficient for equal paths nearly cancel, so unequal scattering could change even its sign.", "In LAK the Hall tensor's terms change sharply with energy, which our row of energies may not resolve, so at 295 K it may be 10% off or more."]}, "run_times": ["relaxation of the crystal in our DFT code, with no result as it ran out of memory: 113 s on 32 vCPUs (AMD EPYC).", "r²SCAN relaxation of the crystal, with a search for lower electronic states, in our DFT code (24 atoms): 53 s on one H100.", "r²SCAN Fermi sheets at 295 K, with their orbits in a magnetic field, in our DFT code, in which at least one calculation stopped for want of memory: 182 s on 16 vCPUs (Intel Xeon).", "r²SCAN Fermi sheets at 295 K, with their orbits in a magnetic field, in our DFT code (24 atoms): 445 s on 16 vCPUs (Intel Xeon).", "r²SCAN Fermi sheets at 0 K, with their orbits in a magnetic field, in our DFT code, 2 runs (24 atoms): 28 to 71 s each on 16 vCPUs (AMD EPYC).", "PBEsol Fermi sheets at 295 K, with their orbits in a magnetic field, in our DFT code, in which at least one calculation stopped for want of memory: 160 s on 16 vCPUs (AMD EPYC 9755).", "PBEsol Fermi sheets at 295 K, with their orbits in a magnetic field, in our DFT code (24 atoms): 233 s on 16 vCPUs (Intel Xeon).", "LAK Fermi sheets at 295 K, with their orbits in a magnetic field, in our DFT code, in which at least one calculation stopped for want of memory: 107 s on 16 vCPUs (AMD EPYC).", "LAK Fermi sheets at 295 K, with their orbits in a magnetic field, in our DFT code (24 atoms): 246 s on 16 vCPUs (Intel Xeon).", "HSE06 Fermi sheets at 295 K, with their orbits in a magnetic field, in our DFT code, in which at least one calculation stopped for want of memory: 464 s on 16 vCPUs (Intel Xeon).", "HSE06 Fermi sheets at 295 K, with their orbits in a magnetic field, in our DFT code (24 atoms): 157 s on 16 vCPUs (AMD EPYC).", "r²SCAN with spin–orbit coupling Fermi sheets at 295 K, with their orbits in a magnetic field, in our DFT code, in which at least one calculation stopped for want of memory: 1,324 s on 16 vCPUs (Intel Xeon).", "r²SCAN with spin–orbit coupling Fermi sheets at 295 K, with their orbits in a magnetic field, in our DFT code (24 atoms): 179 s on 16 vCPUs (AMD EPYC).", "r²SCAN Fermi sheets at 295 K, for the sum over their triangles, in our DFT code, in which at least one calculation stopped for want of memory: 383 s on 16 vCPUs (Intel Xeon).", "r²SCAN Fermi sheets at 295 K, for the sum over their triangles, in our DFT code, in which at least one calculation stopped for want of memory: 160 s on 32 vCPUs (AMD EPYC).", "r²SCAN Fermi sheets at 295 K, for the sum over their triangles, in our DFT code (24 atoms): 444 s on 32 vCPUs (AMD EPYC).", "PBEsol Fermi sheets at 295 K, for the sum over their triangles, in our DFT code, in which at least one calculation stopped for want of memory: 234 s on 16 vCPUs (Intel Xeon).", "PBEsol Fermi sheets at 295 K, for the sum over their triangles, in our DFT code, in which at least one calculation stopped for want of memory: 363 s on 32 vCPUs (Intel Xeon).", "PBEsol Fermi sheets at 295 K, for the sum over their triangles, in our DFT code (24 atoms): 386 s on 32 vCPUs (AMD EPYC).", "LAK Fermi sheets at 295 K, for the sum over their triangles, in our DFT code, in which at least one calculation stopped for want of memory: 561 s on 16 vCPUs (Intel Xeon).", "LAK Fermi sheets at 295 K, for the sum over their triangles, in our DFT code, in which at least one calculation stopped for want of memory: 137 s on 32 vCPUs (AMD EPYC).", "LAK Fermi sheets at 295 K, for the sum over their triangles, in our DFT code (24 atoms): 401 s on 32 vCPUs (AMD EPYC).", "HSE06 Fermi sheets at 295 K, for the sum over their triangles, in our DFT code, in which at least one calculation stopped for want of memory: 649 s on 16 vCPUs (Intel Xeon).", "HSE06 Fermi sheets at 295 K, for the sum over their triangles, in our DFT code (24 atoms): 1,002 s on 32 vCPUs (Intel Xeon).", "r²SCAN with spin–orbit coupling Fermi sheets at 295 K, for the sum over their triangles, in our DFT code, in which at least one calculation stopped for want of memory: 947 s on 16 vCPUs (Intel Xeon).", "r²SCAN with spin–orbit coupling Fermi sheets at 295 K, for the sum over their triangles, in our DFT code, in which at least one calculation stopped for want of memory: 327 s on 32 vCPUs (Intel Xeon).", "r²SCAN with spin–orbit coupling Fermi sheets at 295 K, for the sum over their triangles, in our DFT code (24 atoms): 1,032 s on 32 vCPUs (AMD EPYC)."]}